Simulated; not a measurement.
{"formula": "Mg(OH)2", "space_group": "P-3m1", "property": "relaxed structure and ground state", "method": {"name": "r²SCAN+D4", "program": "dft", "in_general": "The crystal is relaxed with density functional theory in a plane-wave PAW code, using r²SCAN+D4, with spin. That is r²SCAN, a meta-GGA functional, with the D4 correction for dispersion forces. DFT starts from a learned potential's guess (PET-MAD or PET-OMat) where that lies near the starting structure, and from the starting structure too where the guess goes far. A few collinear magnetic orders are tried wherever a moment survives, and the relaxation keeps the starting symmetry unless such an order lowers it. All this is at 0 K, for perfectly ordered crystals, without zero-point energy, spin–orbit coupling or a Hubbard U. D4 adds an attraction between pairs of atoms, whose strength goes by their elements, their numbers of neighbours and their estimated charges, and a term for triples. For many elements the pairs' strength can change abruptly with the number of neighbours, which put steps of up to 40 meV per atom in the energies of their measured crystals as we scaled the cells. Such steps turned up with Be, Na, Mg, K, Ca, Cr, Mn, Fe, Co, Ni, Rb, Sr, Tc, Ru, Pd, In, Sn, Cs, Ba, Eu, Re, Os, Tl and Pb, though seldom with some of them. Smaller ones, of up to about 7 meV per atom, also turned up with some of the other elements, most often Mo and W."}, "notes": ["The dispersion term of r²SCAN+D4 can change abruptly with an atom's number of neighbours. As we scaled measured crystals' cells, this put steps of up to 29 meV per atom in the energies of some with Mg. We didn't check this crystal or its elements' references for such a step. One could make its cell and energy wrong."], "values": {"volume_Å3_per_atom": 7.89, "density_g_per_cm3": 2.46, "formation_energy_eV_per_atom": -1.902, "band_gap_eV": 5.29, "least_direct_gap_eV": 5.29, "magnetic_order": "none"}, "structure": {"cell": {"a": 3.135, "c": 4.632}, "sites": [["Mg", "1a", 0, 0, 0], ["O", "2d", "1/3", "2/3", 0.2237], ["H", "2d", "1/3", "2/3", 0.4309]], "relaxed_in": "r²SCAN+D4", "starting_structure": "a measured one from the Crystallography Open Database", "before_relaxation": {"space_group": "P-3m1", "cell": {"a": 3.142, "c": 4.766}, "sites": [["Mg", "1a", 0, 0, 0], ["O", "2d", "1/3", "2/3", 0.2216], ["H", "2d", "1/3", "2/3", 0.4303]]}}, "measured": ["Measured at an unlisted temperature: a = 3.142 Å and c = 4.766 Å (Neues Jahrbuch für Mineralogie. Monatshefte, page 137, 1967; COD 1000054). The relaxed volume is 3.2% smaller. In the measured cell, the relaxed fractional coordinates put every atom within 0.01 Å of its measured place."], "notes_on_the_results": {"notes": ["Relaxed Mg(OH)₂: space group P-3m1, 5 atoms in the primitive cell, 7.89 Å³ per atom, 2.46 g/cm³", "Neighbours: Mg has 6 O at 2.09 Å [MgO₆ octahedron, angles 83 to 97°]. O has 1 H at 0.96 Å and 3 Mg at 2.09 Å. H has 1 O at 0.96 Å, and faces 3 O at 2.42 Å (O–H···O 131°). The shortest Mg–Mg distance is 3.14 Å.", "The strongest bonds, judged by their lengths, form layers, and the shortest contact between those is H–H at 1.92 Å. Between atoms other than H it is O–O at 3.13 Å.", "Formation energy: −1.902 eV per atom, from hcp Mg (space group P6_3/mmc), O₂ molecules and H₂ molecules.", "Magnetism: no moments survive from a start with parallel spins.", "Band gap (r²SCAN+D4): 5.29 eV, direct, at Γ."]}, "run_times": {"this_calculation": ["r²SCAN+D4 single point (5 atoms, 245 k-points, spin-polarised): 4 s on 4 vCPUs (Intel Xeon).", "r²SCAN+D4 relaxation, 2 runs (5 atoms): 5 s (1,176 k-points, 2 steps) and 7 s (245 k-points, 10 steps) on 4 vCPUs (Intel Xeon).", "r²SCAN+D4 single point with band energies, 2 runs (5 atoms, 288 k-points): 1 s (bands at 4 k-points) and 2 s (bands at 192 k-points) on 4 vCPUs (Intel Xeon).", "Together these used 76 vCPU-seconds."]}}